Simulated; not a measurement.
{"step": "Ir(acac)(CO)2* → Ir(acac)(CO)* + CO*", "abbreviations": {"acac": "acetylacetonate, C5H7O2"}, "face": "IrSi(011)", "about": "Part of a network of reactions for the thermal atomic layer deposition of IrSi on itself. The slab was cut from the crystal at rev-vdW-DF2's lattice (a = 5.556, b = 3.295, c = 6.265 Å), and is 7.4 Å thick, with its lowest 50% of atoms held and Si outermost. In rev-vdW-DF2 it had the lowest surface energy, by only 1 to 3%, of 38 endings of 9 low-index faces that aren't polar, each in its smallest cell, at chemical potentials midway between those of the film's equilibria with its two neighbouring solids. In rev-vdW-DF2's tests of this slab with Cl, CO and an adatom, a finer k-mesh than the energies' moved an energy of adsorption by up to 0.03 eV (1.6%), and more held layers by 0.07 eV (4.1%), where the percentages are of those energies' mean size.", "method": "Plane-wave PAW DFT in our DFT code. rev-vdW-DF2 made the structures and vibrations, from starts that learned potentials proposed, and r²SCAN+rVV10, optB88-vdW and RPBE are single points on those structures. optB88-vdW is close kin to rev-vdW-DF2, so their agreement shows little, and RPBE has no dispersion, so it binds large fragments too weakly. A star marks what is adsorbed. Each fragment is alone in its cell on a clean face, where a film that grows is crowded and rough. Energies are electronic, with no zero-point energy unless they say so. The slab is Ir48Si48, with its lowest 48 atoms held, in a cell of 1.57 nm² by 25 Å, with a dipole correction. Its k-mesh is 2×2 shifted for structures and 2×2 shifted for energies, which are extrapolated from a Gaussian smearing of 0.2 eV. Each energy had a search for lower electronic states. rev-vdW-DF2's also tested for a magnet, and the other methods have spin only where it found one. Wavenumbers are with the slab held still, so by the reduced mass the stretch of a bond to one of its atoms is too low, by up to about half where that atom is much the lighter. Reactants and products are each at their lowest found, and apart, from runs that aren't among those timed here. For a metal complex that any cycle doses, a whole silane, H2, O2, O3 and N2O, that is only among the forms in which it lands from the gas. Free molecules and solids were relaxed in rev-vdW-DF2 too, in cells and meshes of their own, and each method has one cutoff for them and the slab. Atoms count as bonded within 1.22 times the sum of their covalent radii plus 0.1 Å, and hollows of different stacking aren't told apart.", "search": "The learned potential PET-MAD began 18 scans and 40 guesses with the bonds half made, and refined the lowest, which it also tried at 24 other places. Another learned potential climbed from 32 copies of the lowest tops. DFT tried 2 of the lowest paths, and a lower one may exist. Moves between sites and conformers are taken to be faster than the step. One calculator jumped between all these structures, which is the likely cause of any warning on its trajectory's energy.", "known_errors": ["Against 15 barriers of small molecules on Ru, Rh, Ir and NiAl, derived from measurements (three are those of functionals that match molecular beams, one of them RPBE), the mean absolute error was 0.41 eV (46% of the mean size) in rev-vdW-DF2, 0.50 (55%) in r²SCAN+rVV10, 0.35 (39%) in optB88-vdW and 0.16 (18%) in RPBE. On average rev-vdW-DF2 put the 7 from the gas 0.56 eV (77%) too low, the 5 splittings on the surface 0.29 eV (31%) too low and the 3 recombinations 0.28 eV (22%) too high. In rev-vdW-DF2, 29 differences between them of over 0.2 eV (0.87 on average) were 58% off, and 86% had the right sign. So rev-vdW-DF2 missed our pass mark (0.2 eV and 25%, with differences under 50% off and 85% right in sign). RPBE met it. Trends between faces are barely tested. No measured case had a halogen, a precursor or a large ligand, or was on Mo or a silicide.", "In all 26 whole reactions that were checked against tabulated enthalpies (of metal halides, carbonyls and RuO₄), all four methods put the way from the gaseous precursor to the film too far uphill, by a mean 1.6 to 1.9 eV a molecule (47% to 57% of the mean size). Their spread doesn't show this error, and how it's shared among the steps is unknown.", "A random 162 steps were searched again on PET-MAD alone, about three times as hard and from another seed. In rev-vdW-DF2 its top was over 0.1 eV lower (about 14% of a typical barrier) in 24, and that much higher in 11. Only 10 of the lower ones were converged saddles that lead to the products, and those were at most 0.5 eV lower.", "As a test of the program alone, VASP made r²SCAN+rVV10 single points on the same structures for 1099 steps of smaller fragments without spin. Its barriers differed from our DFT code's by a mean 0.004 eV (0.6% of their mean size), and by at most 0.03."], "outcome": "The top is a saddle that was converged on DFT's forces, with a negative curvature along its mode. DFT relaxations from its two sides gave the structures before and after it. Those could stop at 0.05 eV/Å, so either may be a shelf and no true minimum.", "top_above_the_reactants_eV": {"rev-vdW-DF2": 0.46, "r²SCAN+rVV10": 0.63, "optB88-vdW": 0.34, "RPBE": 0.1, "range": "0.53 eV, 139% of their mean size (0.29 eV without RPBE)"}, "top_above_the_free_molecule_eV": {"rev-vdW-DF2": -2.3, "r²SCAN+rVV10": -2.72, "optB88-vdW": -2.31, "RPBE": -0.57, "range": "2.15 eV, 109% of their mean size (0.42 eV without RPBE)", "signs": "agree"}, "reaction_energy_eV": {"rev-vdW-DF2": -0.99, "r²SCAN+rVV10": -1.09, "optB88-vdW": -0.87, "RPBE": -0.73, "range": "0.36 eV, 39% of their mean size (0.22 eV without RPBE)", "signs": "agree"}, "rates": {"about": "By transition-state theory, at kT/h over the highest in free energy of the top and the two sides, with no tunnelling, diffusion or count of equivalent paths. Where two fragments meet, a constant is per site, and is to be multiplied by both coverages. The adsorbate's atoms vibrate harmonically on a rigid slab, with imaginary modes and those under 50 cm⁻¹ raised to that, which understates the entropy of what is loosely bound.", "°C": [200, 300, 400], "forward": {"rev-vdW-DF2_zero_point_change_to_the_top_eV": -0.02, "rev-vdW-DF2_prefactor_over_the_top_at_300_°C_per_s": "1.1e+13", "log10_rate_constant_per_s": {"rev-vdW-DF2": [8.2, 9.1, 9.7], "r²SCAN+rVV10": [6.5, 7.6, 8.5], "optB88-vdW": [9.6, 10.2, 10.7], "RPBE": [12.1, 12.3, 12.4], "range": [5.6, 4.7, 3.9], "range_without_RPBE": [3.1, 2.6, 2.2]}}, "backward": {"rev-vdW-DF2_zero_point_change_to_the_top_eV": -0.02, "rev-vdW-DF2_prefactor_over_the_top_at_300_°C_per_s": "1.3e+14", "log10_rate_constant_per_s": {"rev-vdW-DF2": [-1.3, 1.5, 3.4], "r²SCAN+rVV10": [-4.1, -0.8, 1.4], "optB88-vdW": [1.3, 3.6, 5.2], "RPBE": [5.3, 6.9, 8.1], "range": [9.4, 7.7, 6.7], "range_without_RPBE": [5.4, 4.4, 3.8]}}, "from_the_gas": {"about": "Of an ideal gas that is trapped at every collision, and then either leaves or takes this step, on 15 sites a nm².", "collisions_per_site_and_s_at_10_Pa": [4300.0, 3900.0, 3600.0], "log10_chance_per_collision": {"rev-vdW-DF2": [0.0, 0.0, 0.0], "r²SCAN+rVV10": [0.0, 0.0, 0.0], "optB88-vdW": [0.0, 0.0, 0.0], "RPBE": [-0.3, -1.0, -1.7], "range": [0.3, 1.0, 1.7], "range_without_RPBE": [0.0, 0.0, 0.0]}}}, "in_rev-vdW-DF2": {"apart": {"Ir(acac)(CO)2*": "Ir to 2 Ir and 1 Si; O to 1 Si (×2); C to 1 Ir and 1 Si", "Ir(acac)(CO)*": "Ir to 3 Ir and 2 Si; C to 1 Ir and 1 Si; O to 1 Si (×2)", "CO*": "C to 2 Ir"}, "along_the_path": {"before": {"eV_against_the_top_on_the_structures_mesh": -0.07, "parting_Ir1–C16_Å": 2.0, "bonded": "Ir to 1 Ir and 2 Si; O to 1 Si; C to 1 Ir"}, "top": {"eV_against_the_top_on_the_structures_mesh": 0.0, "parting_Ir1–C16_Å": 2.07, "bonded": "Ir to 2 Ir and 2 Si; O to 1 Si; C to 1 Ir"}, "after": {"eV_against_the_top_on_the_structures_mesh": -0.9, "parting_Ir1–C16_Å": 3.69, "bonded": "Ir to 2 Ir and 2 Si; O to 1 Si; C to 2 Ir"}}, "at_the_top": {"bonds_to_the_slab_Å": {"Ir1–Si(s)": [2.4, 2.54], "Ir1–Ir(s)": [2.79, 2.91], "O7–Si(s)": [1.72], "C16–Ir(s)": [2.05]}, "own_bonds_Å": {"C2–C6": 1.49, "C6–O7": 1.33, "C6–C8": 1.38, "C8–C10": 1.44, "C10–C11": 1.5, "Ir1–O15": 2.18, "C10–O15": 1.27, "Ir1–C16": 2.07, "C16–O17": 1.18, "Ir1–C18": 1.88, "C18–O19": 1.16}, "bader_charge_e": -1.02, "bader_charges_e": {"Ir1": 0.11, "C2": 0.01, "C6": 0.64, "O7": -1.34, "C8": -0.03, "C10": 0.81, "C11": -0.01, "O15": -1.06, "C16": 0.83, "O17": -1.1, "C18": 0.95, "O19": -1.09}, "work_function_eV": {"clean": 4.95, "with_it": 4.54}, "d_band_centre_of_the_bonded_atoms_when_clean_eV": -2.11, "largest_move_of_a_slab_atom_Å": 0.19, "wavenumbers_cm-1": "21 37 51 57 67 75 88 105 114 116 139 144 159 177 212 223 235 328 351 381 384 416 442 478 482 507 527 533 619 644 793 908 926 992 1000 1010 1016 1185 1226 1334 1341 1363 1395 1409 1414 1430 1486 1573 1791 1994 2898 2900 2977 2981 3045 3050 3103", "structure_Å": "Ir1 0.00 0.00 1.73; C2 5.88 -2.79 3.13; H3 6.34 -3.27 2.25; H4 5.72 -3.55 3.91; H5 6.60 -2.03 3.49; C6 4.62 -2.12 2.70; O7 4.79 -1.13 1.83; C8 3.39 -2.53 3.16; H9 3.40 -3.37 3.85; C10 2.08 -2.02 2.84; C11 0.90 -2.85 3.26; H12 0.06 -2.20 3.54; H13 1.15 -3.54 4.07; H14 0.58 -3.44 2.38; O15 1.91 -0.94 2.20; C16 -1.98 0.57 1.56; O17 -2.86 0.79 2.31; C18 -0.02 0.80 3.43; O19 -0.06 1.27 4.49; Ir(s) 0.94 -0.48 -0.99; Ir(s) -1.64 0.54 -0.46; Si(s) 0.49 1.72 0.13; Si(s) -0.85 -1.76 0.11; Si(s) 5.04 -1.27 0.13"}}, "doubts": ["Some of these results are doubtful; see the notes after them."], "notes_on_the_results": {"doubts": ["On a rigid slab the saddle has no imaginary mode, so its lowest one is left out of the rates."]}, "run_times": ["a search for a fragment's poses with the learned potential PET-MAD (115 atoms): 2,144 s on 16 vCPUs (AMD EPYC).", "a search for a step's saddles with the learned potential PET-MAD (115 atoms): 3,010 s on 16 vCPUs (AMD EPYC).", "rev-vdW-DF2 search for a saddle and its ends in our DFT code, with the learned potential PET-MAD choosing the steps (115 atoms): 1,859 s on 16 vCPUs (Intel Xeon).", "rev-vdW-DF2 relaxation of a slab in our DFT code (96 atoms): 55 s on 16 vCPUs (AMD EPYC).", "rev-vdW-DF2 single point on a slab in our DFT code, with a search for lower electronic states, 3 runs (96 to 115 atoms): 29 to 379 s each on 16 vCPUs (AMD EPYC).", "r²SCAN+rVV10 single point on a slab in our DFT code, with a search for lower electronic states, 2 runs (96 to 115 atoms): 116 to 220 s each on 16 vCPUs (AMD EPYC).", "optB88-vdW single point on a slab in our DFT code, with a search for lower electronic states, 2 runs (96 to 115 atoms): 31 to 101 s each on 16 vCPUs (AMD EPYC, Intel Xeon).", "RPBE single point on a slab in our DFT code, with a search for lower electronic states, 2 runs (96 to 115 atoms): 21 to 31 s each on 16 vCPUs (AMD EPYC).", "searches for saddles and their ends with a learned potential, and not DFT (115 atoms): 22 s on one shared H100.", "rev-vdW-DF2 force constants of an adsorbate by finite differences in our DFT code, 4 runs (115 atoms): 829 to 3,739 s each on 16 vCPUs (AMD EPYC, Intel Xeon)."]}